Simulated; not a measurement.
{"step": "CH3OH* → CH3* + OH*", "covered_by": "CH3*, 6 in the cell, or 5.9 a nm²", "face": "Ru(0001)", "about": "Part of a network of reactions for the thermal atomic layer deposition of Ru on itself. The slab was cut from the crystal at rev-vdW-DF2's lattice (a = 2.711, c = 4.276 Å), and is 6.4 Å thick, with its lowest 50% of atoms held. In rev-vdW-DF2's tests of this slab with Cl, CO and an adatom, a finer k-mesh than the energies' moved an energy of adsorption by up to 0.01 eV (0.5%), a wider cell (where the site was the same) by 0.01 eV (0.6%), and more held layers by 0.07 eV (3.3%), where the percentages are of those energies' mean size.", "method": "Plane-wave PAW DFT in our DFT code. rev-vdW-DF2 made the structures and vibrations, from starts that learned potentials proposed, and r²SCAN+rVV10, optB88-vdW and RPBE are single points on those structures. optB88-vdW is close kin to rev-vdW-DF2, so their agreement shows little. RPBE has no dispersion, so it binds large fragments too weakly, to the slab and to each other. A star marks what is adsorbed. Energies are electronic, with no zero-point energy unless they say so. PET-MAD ran with D3 dispersion. The slab is Ru64, with its lowest 32 atoms held, in a cell of 1.02 nm² by 25 Å, with a dipole correction. Its k-mesh is 2×2 shifted for structures and 3×3 shifted for energies, which are extrapolated from a Gaussian smearing of 0.2 eV. Each energy had a search for lower electronic states. rev-vdW-DF2's also tested for a magnet, and the other methods have spin only where it found one. In a bond or a structure the slab's atoms are marked (s) and the layer's (l), and z is from the slab's highest atom under the layer alone. Atoms count as bonded within 1.22 times the sum of their covalent radii plus 0.1 Å, and hollows of different stacking aren't told apart. Wavenumbers are with the slab held still, so by the reduced mass the stretch of a bond to one of its atoms is too low, by up to about half where that atom is much the lighter. The layer is held still too, so the stretch of a heavy atom's bond to one of its light atoms can be several times too low. The layer's copies are spectators, and whatever the equation names is added to them. Every structure has that same count, which stay whole on the slab but are arranged anew, and its energy is taken against the layer alone, as its own search arranged it, which needn't be the lowest way. What is added can squeeze the spectators into the rest of a small cell, which can cost more than on a wide face at this coverage. Only a metal atom that is added, bare or in a complex, may bond to spectators, and not if one of its ligands is their like. Any other bond to one counts as another species, and so as another step. Whether such a layer would form, or last at a process's temperature, isn't tested here. Each reactant and product is at its lowest found, in a cell of its own with the whole layer.", "the_layer_alone_in_rev-vdW-DF2": {"copies_by_their_bonds": {"C to 3 Ru": 4, "C to 2 Ru": 2}}, "search": "The learned potential PET-MAD began 18 scans and 40 guesses with the bonds half made, tried tops in 80 further arrangements of the spectators, and refined the lowest. DFT tried 2 of its lowest paths, and a lower one may exist. Moves between sites, of the spectators too, are taken to be faster than the step.", "known_errors": ["Against 15 barriers of small molecules on Ru, Rh, Ir and NiAl, derived from measurements (three are those of functionals that match molecular beams, one of them RPBE), the mean absolute error was 0.41 eV (46% of the mean size) in rev-vdW-DF2, 0.50 (55%) in r²SCAN+rVV10, 0.35 (39%) in optB88-vdW and 0.16 (18%) in RPBE. On average rev-vdW-DF2 put the 7 from the gas 0.56 eV (77%) too low, the 5 splittings on the surface 0.29 eV (31%) too low and the 3 recombinations 0.28 eV (22%) too high. In rev-vdW-DF2, 29 differences between them of over 0.2 eV (0.87 on average) were 58% off, and 86% had the right sign. So rev-vdW-DF2 missed our pass mark (0.2 eV and 25%, with differences under 50% off and 85% right in sign). RPBE met it. Trends between faces are barely tested. No measured case had a halogen, a precursor or a large ligand, or was on Mo or a silicide.", "That check is of clean faces. Among spectators only two values were checked, water's binding among O on Ru and CO's barrier to burning among O on Rh (with 0.44 of a layer, against the measured 0.5), and the mean absolute error was 0.18 eV (20% of the mean size) in rev-vdW-DF2, 0.33 (37%) in r²SCAN+rVV10, 0.18 (21%) in optB88-vdW and 0.27 (30%) in RPBE. These are too few for a pass.", "A lower arrangement may exist. A fragment that is no step's reactant has seldom had such a start.", "Of 161 random states and tops on covered faces, a search twice as long from another seed found one lower by over 0.1 eV for 29 (18%), by 1.12 eV at most, and only a higher one for 25. It found one for 1 of the 2 that had none.", "In 14 random cases with no spin in the narrower cells, VASP's r²SCAN+rVV10 gave the saddles' heights over their two ends within 0.008 eV of this program's on average (1.0% of their mean size), and 0.04 eV at worst."], "outcome": "The top is a saddle that was converged on DFT's forces, with a negative curvature along its mode. DFT relaxations from its two sides gave the structures before and after it. Those could stop at 0.05 eV/Å, so either may be a shelf and no true minimum.", "top_above_the_reactants_eV": {"covered": {"rev-vdW-DF2": 1.62, "r²SCAN+rVV10": 1.66, "optB88-vdW": 1.47, "RPBE": 1.44, "range": "0.22 eV, 14% of their mean size (0.19 eV without RPBE)"}, "clean": {"rev-vdW-DF2": 1.68, "r²SCAN+rVV10": 1.83, "optB88-vdW": 1.67, "RPBE": 1.82}}, "top_above_the_free_molecule_eV": {"covered": {"rev-vdW-DF2": 1.16, "r²SCAN+rVV10": 1.09, "optB88-vdW": 0.84, "RPBE": 1.67, "range": "0.83 eV, 70% of their mean size (0.32 eV without RPBE)", "signs": "agree"}, "clean": {"rev-vdW-DF2": 0.92, "r²SCAN+rVV10": 0.91, "optB88-vdW": 0.88, "RPBE": 1.7}}, "top_above_the_products_eV": {"covered": {"rev-vdW-DF2": 2.31, "r²SCAN+rVV10": 2.37, "optB88-vdW": 2.21, "RPBE": 1.96, "range": "0.41 eV, 19% of their mean size (0.16 eV without RPBE)"}, "clean": {"rev-vdW-DF2": 2.64, "r²SCAN+rVV10": 2.95, "optB88-vdW": 2.5, "RPBE": 2.38}}, "reaction_energy_eV": {"covered": {"rev-vdW-DF2": -0.68, "r²SCAN+rVV10": -0.71, "optB88-vdW": -0.74, "RPBE": -0.52, "range": "0.22 eV, 33% of their mean size (0.06 eV without RPBE)", "signs": "agree"}, "clean": {"rev-vdW-DF2": -0.96, "r²SCAN+rVV10": -1.12, "optB88-vdW": -0.83, "RPBE": -0.56}}, "rise_of_the_top_from_the_clean_face_eV": {"rev-vdW-DF2": 0.24, "r²SCAN+rVV10": 0.18, "optB88-vdW": -0.04, "RPBE": -0.03, "range": "0.28 eV, 229% of their mean size (0.28 eV without RPBE)", "signs": "differ"}, "rates": {"about": "By transition-state theory, at kT/h over the highest in free energy of the top and the two sides, with no tunnelling, diffusion or count of equivalent paths. Where two fragments meet, a constant is per site, and is to be multiplied by both coverages. The adsorbate's atoms vibrate harmonically on a rigid slab, with imaginary modes and those under 50 cm⁻¹ raised to that, which understates the entropy of what is loosely bound. They leave out the layer's own vibrations and the entropy of its arrangements.", "°C": [200, 300, 400], "forward": {"rev-vdW-DF2_zero_point_change_to_the_top_eV": -0.17, "rev-vdW-DF2_prefactor_over_the_top_at_300_°C_per_s": "2.1e+13", "log10_rate_constant_per_s": {"rev-vdW-DF2": [-2.3, 0.5, 2.6], "r²SCAN+rVV10": [-2.7, 0.2, 2.3], "optB88-vdW": [-0.7, 1.9, 3.7], "RPBE": [-0.3, 2.2, 4.0], "range": [2.4, 2.0, 1.7], "range_without_RPBE": [2.0, 1.7, 1.4]}}, "backward": {"rev-vdW-DF2_zero_point_change_to_the_top_eV": -0.05, "rev-vdW-DF2_prefactor_over_the_top_at_300_°C_per_s": "3.3e+13", "log10_rate_constant_per_s": {"rev-vdW-DF2": [-10.6, -6.3, -3.3], "r²SCAN+rVV10": [-11.3, -6.9, -3.8], "optB88-vdW": [-9.6, -5.5, -2.6], "RPBE": [-6.9, -3.3, -0.7], "range": [4.4, 3.6, 3.1], "range_without_RPBE": [1.7, 1.4, 1.2]}}, "from_the_gas": {"about": "Of an ideal gas that is trapped at every collision, and then either leaves or takes this step, on 15 sites a nm². It assumes a free way to where the path begins, which may be a ready hole in the layer, so the real chance may be orders of magnitude lower.", "collisions_per_site_and_s_at_10_Pa": [14000.0, 13000.0, 12000.0], "log10_chance_per_collision_if_the_way_in_is_free": {"rev-vdW-DF2": [-14.5, -12.3, -10.8], "r²SCAN+rVV10": [-13.8, -11.7, -10.2], "optB88-vdW": [-11.1, -9.5, -8.4], "RPBE": [-19.9, -16.8, -14.6], "range": [8.8, 7.3, 6.2], "range_without_RPBE": [3.4, 2.8, 2.4]}}}, "in_rev-vdW-DF2": {"apart": {"CH3OH*": "O to 1 Ru", "CH3*": "C to 1 Ru", "OH*": "O to 2 Ru"}, "along_the_path": {"before": {"eV_against_the_top_on_the_structures_mesh": -1.62, "parting_C1–O5_Å": 1.44, "bonded": "O to 1 Ru"}, "top": {"eV_against_the_top_on_the_structures_mesh": 0.0, "parting_C1–O5_Å": 2.2, "bonded": "O to 2 Ru"}, "after": {"eV_against_the_top_on_the_structures_mesh": -2.13, "parting_C1–O5_Å": 3.47, "bonded": "C to 1 Ru; O to 2 Ru"}}, "at_the_top": {"bonds_to_the_slab_Å": {"O5–Ru(s)": [2.18, 2.26]}, "own_bonds_Å": {"C1–H2": 1.09, "C1–H3": 1.09, "C1–H4": 1.09, "O5–H6": 0.98}, "bader_charge_e": -0.34, "bader_charges_e": {"C1": -0.02, "H2": 0.05, "H3": 0.04, "H4": 0.05, "O5": -0.98, "H6": 0.53}, "work_function_eV": {"the_layer_alone": 3.84, "with_it": 4.13}, "moment_of_the_cell_μB": 0.76, "wavenumbers_cm-1": "350i 72 104 123 151 196 303 494 510 580 758 795 1365 1368 3013 3182 3192 3523", "to_the_nearest_spectators_Å": ["H6–H(l) 2.21", "H4–H(l) 2.24", "H6–H(l) 2.31"], "structure_Å": "C1 0.00 0.00 3.67; H2 0.82 0.55 3.22; H3 0.23 -0.94 4.17; H4 -0.91 0.52 3.95; O5 -0.66 -0.86 1.75; H6 -0.66 -1.76 2.15; Ru(s) -2.02 -0.74 -0.04; Ru(s) 0.60 -0.73 -0.03; H(l) 0.68 -3.48 2.47; H(l) -2.60 0.72 2.48; H(l) -2.16 -3.48 2.48"}}, "notes": ["In RPBE the reactant lies above the free molecule at this structure, so barriers and rates from that state mean little there."], "run_times": ["a search for a fragment's layers with the learned potential PET-MAD (120 atoms): 2,572 s on 16 vCPUs (AMD EPYC).", "anneals by molecular dynamics, and relaxations with a learned potential, and not DFT (88 atoms): 100 s on one shared H100.", "relaxations with a learned potential, and not DFT (88 atoms): 2 s on one shared H100.", "rev-vdW-DF2 relaxation of a slab in our DFT code, 4 runs (88 atoms): 51 to 123 s each on 16 vCPUs (AMD EPYC).", "rev-vdW-DF2 single point on a slab in our DFT code, with a search for lower electronic states, 5 runs (88 to 94 atoms): 25 to 666 s each on 16 vCPUs (AMD EPYC, Intel Xeon).", "a search for a fragment's poses with the learned potential PET-MAD (70 atoms): 134 s on 16 vCPUs (AMD EPYC).", "a search for a step's saddles with the learned potential PET-MAD, 2 runs (70 to 94 atoms): 1,470 to 2,334 s each on 16 vCPUs (AMD EPYC, Intel Xeon).", "a search for a fragment's poses among spectators with the learned potential PET-MAD (94 atoms): 599 s on 16 vCPUs (AMD EPYC).", "rev-vdW-DF2 search for a saddle and its ends in our DFT code, with the learned potential PET-MAD choosing the steps, 2 runs (94 atoms): 1,847 to 2,209 s each on 16 vCPUs (Intel Xeon).", "r²SCAN+rVV10 single point on a slab in our DFT code, with a search for lower electronic states, 3 runs (88 to 94 atoms): 154 to 1,665 s each on 16 vCPUs (AMD EPYC, Intel Xeon).", "optB88-vdW single point on a slab in our DFT code, with a search for lower electronic states, 3 runs (88 to 94 atoms): 70 to 229 s each on 16 vCPUs (AMD EPYC).", "RPBE single point on a slab in our DFT code, with a search for lower electronic states, 3 runs (88 to 94 atoms): 59 to 273 s each on 16 vCPUs (AMD EPYC, Intel Xeon).", "rev-vdW-DF2 force constants of an adsorbate by finite differences in our DFT code, 2 runs (94 atoms): 1,156 to 2,283 s each on 16 vCPUs (Intel Xeon)."]}